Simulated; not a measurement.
{"material": "amorphous SiO₂/largely crystalline HfO₂ with an oxide layer of 50% Tb and 50% Zr", "family": "dipole layers between amorphous silica and largely crystalline hafnia", "design": {"dopant": "Zr", "codopant": "Tb", "share": 50}, "added_cations_1e14_per_cm2": {"Tb": 3.63, "Zr": 3.63}, "method": "Learned potentials made this structure. NEP89 quenched the two films, and PET-MAD relaxed them, and then, with every mass set to 25 u, melted the middle of the stack at 5000 K, held it at 3200 K for 4.5 ps, cooled it to 1400 K in 9 ps and then to 100 K, and relaxed it. r²SCAN in our DFT code at 500 eV (PAW, Γ point, dipole correction) then relaxed it for up to 12 steps, towards 0.12 eV/Å. Atoms tagged 0 stayed where the potentials put them, and those tagged 2 moved as one body. The undoped stacks' and crystalline oxides' values were calculated beforehand in our DFT code, with the same PAW files. A threshold shift is the vacuum step of a blank, which is the same stack with a layer of HfO₂, less this stack's. The learned potential is poor for open 4f shells, so it melted Y in place of Tb, and only the DFT relaxation tells the two apart. There Tb is trivalent, with its 4f electrons held in the core, so their levels are left out of the gap.", "check_against_measurements": "This method missed its check: for six elements, differences between mean shifts were 0.32 V off, where 0.25 was allowed and predicting no change gives 0.44. That supports a large change's direction, and not its size. The other quantities are unchecked. No measured shift was compared for Tb. No measured shift was compared for Zr.", "limits": "There is no silicon channel, gate metal or fixed charge, and the layer was put at the interface by hand. The potentials have no explicit long-range electrostatics. PET-MAD's energies favour large dipoles more than r²SCAN's do, so it probably exaggerates differences between layers. The slab's free faces can set its gap. The melt's height is fixed by an assumed volume for each oxide, which the added thickness mostly repeats.", "note": "This is one small glass. Its step scatters from glass to glass by 0.6 to 1.2 V, depending on the layer, so only the mean of many is a prediction. A state's shares are as our DFT code divides it among the atoms, and another division would give other shares.", "caution": "Some of these results are doubtful; see the notes after them.", "zero_of_the_shifts": "The blank only adds HfO₂ to HfO₂, which should shift nothing, yet its vacuum step lies 0.26 ± 0.05 V from that of the stack with no layer, for an unknown cause. So the zero of these shifts is unsure by about that much, and those from the blank were mostly more negative than the measured ones.", "threshold_shift_of_all_cells_V": {"mean": -0.348, "standard_error": 0.06, "cells": 125, "mean_from_the_stack_with_no_layer": -0.085}, "r2SCAN": {"vacuum_step_hafnia_less_silica_eV": -1.71, "slab_gap_eV": 4.049, "highest_filled_state_shares": {"O": 0.94, "Si": 0.01, "Hf": 0.02, "Tb": 0.02, "Zr": 0.01}, "lowest_empty_state_shares": {"O": 0.45, "Si": 0.01, "Hf": 0.49, "Tb": 0.01, "Zr": 0.05}, "threshold_shift_V": 0.282, "largest_force_left_eV_per_angstrom": 0.105, "dopants": {"Tb": {"effective_coordination_number": 5.44, "oxygen_bond_angstrom": 2.279, "share_of_its_oxygens_on_Si": 0.32, "share_of_its_oxygens_on_Hf": 0.74}, "Zr": {"effective_coordination_number": 5.27, "oxygen_bond_angstrom": 2.06, "share_of_its_oxygens_on_Si": 0.4, "share_of_its_oxygens_on_Hf": 0.6}}, "Si_O_Si_bridges": 41, "oxygens_on_one_Si": 15, "O_O_bonds": 0}, "structure_from_the_learned_potentials": {"cell_angstrom": [10.5, 10.5, 29.0], "elements": "O Si Si Si O O O Si O O O Si Si O Si O Si Si Si O Si O O Si O O O Si Si O O O O O Si O O Si O O Si O O O O Si O O Si O O O O Si O Si O O O Si Si O O Si O O O O O O O O O O O O O O O Hf O O O Hf O O O Hf O O Hf O Hf O O O O Hf O O O Hf O O Hf O O Hf Hf Hf O O O Hf O Hf O O O O O Hf Hf Hf Hf O O O Hf Hf O O Hf O O O Hf Hf Hf O Hf O O O O Tb O O Zr Zr O O O O O O Zr O Tb O Zr O O Tb O Tb", "tags": "0011110000011011100100011010011000111010011111001101010011111000110111101221211111121212122121112112222112212112212122121212211112221222112122211111111111111111111111", "positions_angstrom": [[3.377, 3.662, 5.914], [4.443, 4.417, 6.898], [6.932, 6.317, 9.081], [1.744, 0.171, 18.799], [6.59, 8.782, 11.656], [1.72, 5.729, 12.823], [4.053, 10.207, 8.363], [3.452, 9.07, 7.36], [10.32, 10.194, 5.728], [0.429, 7.787, 7.011], [9.6, 4.135, 7.225], [2.631, 9.875, 12.094], [4.224, 0.388, 9.779], [0.727, 4.237, 5.27], [3.516, 4.481, 15.241], [3.263, 1.679, 9.974], [10.435, 8.856, 10.754], [1.226, 7.245, 8.359], [0.24, 4.218, 8.344], [4.891, 4.686, 16.165], [5.361, 7.169, 6.842], [0.87, 9.965, 8.182], [9.397, 2.346, 5.237], [7.799, 7.725, 11.578], [0.76, 1.512, 9.906], [4.699, 8.564, 6.456], [7.82, 2.417, 10.289], [9.644, 3.925, 5.638], [10.428, 0.563, 8.858], [1.238, 9.136, 11.704], [9.658, 10.091, 9.945], [4.219, 6.012, 6.775], [7.773, 5.666, 7.87], [6.551, 6.678, 5.85], [1.959, 1.908, 10.932], [5.311, 3.07, 10.853], [10.035, 3.831, 9.766], [0.819, 9.331, 6.682], [5.179, 9.163, 19.91], [2.749, 7.837, 8.197], [1.814, 3.294, 6.117], [7.9, 7.052, 10.113], [9.663, 2.294, 12.122], [2.149, 0.922, 12.214], [7.021, 4.476, 14.124], [2.773, 4.632, 12.255], [6.019, 4.172, 6.505], [0.948, 5.666, 8.455], [6.412, 1.869, 10.901], [5.783, 0.755, 9.893], [9.992, 1.498, 7.604], [9.293, 8.357, 11.804], [1.41, 1.772, 5.706], [4.727, 4.293, 9.961], [2.364, 9.515, 6.232], [7.235, 5.285, 6.36], [3.551, 9.378, 13.317], [1.941, 3.364, 11.633], [0.479, 7.772, 9.7], [9.065, 3.251, 10.98], [8.067, 5.249, 13.164], [4.112, 3.984, 8.422], [5.928, 7.349, 8.37], [10.37, 1.303, 6.023], [6.026, 5.228, 9.811], [8.404, 4.526, 11.755], [1.483, 3.366, 7.715], [6.546, 1.161, 12.369], [3.786, 9.809, 10.917], [7.452, 6.69, 12.76], [3.674, 5.062, 10.957], [8.346, 4.826, 5.244], [6.977, 1.414, 18.099], [3.445, 5.305, 21.946], [10.444, 0.054, 21.943], [8.661, 1.367, 20.138], [6.943, 7.832, 21.756], [8.6, 3.943, 19.893], [3.187, 4.727, 18.504], [3.394, 8.086, 19.483], [5.204, 6.63, 20.013], [7.277, 10.045, 14.271], [8.979, 9.698, 16.524], [10.445, 3.831, 23.331], [8.791, 9.098, 19.748], [8.693, 2.537, 23.703], [8.593, 6.593, 20.151], [1.694, 1.167, 22.225], [3.256, 10.063, 18.473], [5.193, 7.789, 23.711], [3.445, 3.829, 23.328], [0.063, 0.84, 14.888], [5.196, 1.166, 22.225], [6.933, 9.414, 18.157], [0.311, 4.35, 18.685], [5.382, 4.044, 19.635], [3.443, 2.578, 21.742], [8.671, 0.093, 18.325], [5.217, 1.532, 20.136], [1.698, 4.977, 23.762], [3.444, 0.051, 21.94], [8.694, 6.423, 22.243], [1.693, 2.537, 23.696], [2.696, 5.895, 15.625], [1.539, 5.808, 17.754], [8.694, 10.234, 23.759], [10.445, 5.307, 21.95], [6.916, 7.999, 19.661], [10.443, 9.086, 23.338], [0.546, 9.856, 16.062], [1.667, 1.553, 19.859], [5.194, 2.536, 23.697], [10.437, 2.582, 21.744], [8.76, 5.469, 18.537], [5.195, 4.976, 23.761], [0.138, 8.14, 19.639], [10.435, 7.834, 21.756], [8.692, 7.79, 23.718], [10.184, 6.84, 18.091], [6.943, 2.58, 21.743], [4.12, 1.99, 17.945], [8.694, 1.17, 22.228], [6.978, 2.767, 19.577], [5.196, 6.418, 22.239], [6.946, 3.829, 23.331], [5.022, 10.172, 16.493], [2.099, 7.746, 17.796], [9.708, 1.898, 17.928], [5.696, 9.662, 13.117], [3.444, 9.085, 23.334], [6.946, 5.305, 21.948], [1.695, 10.232, 23.756], [10.246, 2.724, 19.653], [5.193, 10.232, 23.757], [1.692, 7.79, 23.71], [8.696, 4.978, 23.763], [5.297, 5.566, 18.115], [3.692, 3.013, 19.576], [6.944, 9.084, 23.337], [0.412, 4.985, 16.175], [1.694, 6.42, 22.239], [6.945, 0.052, 21.943], [3.442, 7.83, 21.754], [4.553, 7.367, 17.632], [1.71, 6.709, 20.061], [6.927, 8.844, 16.004], [2.615, 3.164, 15.676], [7.134, 4.188, 17.702], [0.7, 6.182, 14.499], [6.686, 3.344, 15.712], [8.502, 2.548, 15.371], [5.244, 2.096, 15.262], [9.416, 5.607, 13.983], [2.524, 10.102, 15.586], [0.298, 9.888, 18.28], [1.723, 9.401, 20.079], [5.277, 0.145, 18.491], [7.14, 6.7, 18.014], [8.67, 1.173, 13.667], [3.705, 4.363, 13.613], [3.563, 1.261, 16.111], [1.622, 1.127, 17.315], [0.813, 8.061, 15.127], [3.543, 8.205, 15.709], [5.447, 8.208, 14.576], [0.212, 2.693, 16.149]]}, "structure_after_r2SCAN": {"cell_angstrom": [10.5, 10.5, 29.0], "elements": "O Si Si Si O O O Si O O O Si Si O Si O Si Si Si O Si O O Si O O O Si Si O O O O O Si O O Si O O Si O O O O Si O O Si O O O O Si O Si O O O Si Si O O Si O O O O O O O O O O O O O O O Hf O O O Hf O O O Hf O O Hf O Hf O O O O Hf O O O Hf O O Hf O O Hf Hf Hf O O O Hf O Hf O O O O O Hf Hf Hf Hf O O O Hf Hf O O Hf O O O Hf Hf Hf O Hf O O O O Tb O O Zr Zr O O O O O O Zr O Tb O Zr O O Tb O Tb", "tags": "0011110000011011100100011010011000111010011111001101010011111000110111101221211111121212122121112112222112212112212122121212211112221222112122211111111111111111111111", "positions_angstrom": [[3.377, 3.662, 5.914], [4.443, 4.417, 6.898], [6.957, 6.339, 9.065], [1.695, 0.22, 18.416], [6.613, 8.884, 11.378], [1.601, 5.812, 12.552], [4.053, 10.207, 8.363], [3.452, 9.07, 7.36], [10.32, 10.194, 5.728], [0.429, 7.787, 7.011], [9.6, 4.135, 7.225], [2.637, 9.971, 11.995], [4.259, 0.51, 9.695], [0.727, 4.237, 5.27], [3.438, 4.536, 14.956], [3.222, 1.729, 9.865], [10.416, 8.891, 10.679], [1.226, 7.245, 8.359], [0.24, 4.218, 8.344], [4.81, 4.68, 15.86], [5.361, 7.169, 6.842], [0.87, 9.965, 8.182], [9.397, 2.346, 5.237], [7.805, 7.819, 11.447], [0.731, 1.496, 9.916], [4.699, 8.564, 6.456], [7.78, 2.54, 10.216], [9.644, 3.925, 5.638], [10.428, 0.563, 8.858], [1.264, 9.278, 11.513], [9.593, 10.099, 9.89], [4.219, 6.012, 6.775], [7.773, 5.666, 7.87], [6.551, 6.678, 5.85], [1.954, 1.966, 10.859], [5.242, 3.157, 10.86], [10.051, 3.85, 9.749], [0.819, 9.331, 6.682], [5.133, 9.188, 19.492], [2.749, 7.837, 8.197], [1.814, 3.294, 6.117], [7.986, 7.096, 10.02], [9.636, 2.388, 12.046], [2.212, 1.028, 12.174], [6.872, 4.558, 13.9], [2.704, 4.75, 12.033], [6.019, 4.172, 6.505], [0.948, 5.666, 8.455], [6.375, 1.985, 10.798], [5.792, 0.952, 9.688], [9.992, 1.498, 7.604], [9.305, 8.414, 11.775], [1.41, 1.772, 5.706], [4.727, 4.374, 9.918], [2.364, 9.515, 6.232], [7.235, 5.285, 6.36], [3.47, 9.316, 13.185], [1.909, 3.446, 11.465], [0.446, 7.761, 9.684], [9.033, 3.335, 10.919], [7.949, 5.348, 13.006], [4.112, 3.984, 8.422], [5.928, 7.349, 8.37], [10.37, 1.303, 6.023], [6.057, 5.267, 9.824], [8.382, 4.642, 11.627], [1.483, 3.366, 7.715], [6.489, 1.185, 12.204], [3.947, 10.001, 10.954], [7.356, 6.799, 12.602], [3.619, 5.206, 10.774], [8.346, 4.826, 5.244], [6.908, 1.448, 17.645], [3.392, 5.315, 21.516], [10.391, 0.064, 21.513], [8.594, 1.378, 19.71], [6.891, 7.843, 21.326], [8.549, 3.953, 19.472], [3.132, 4.73, 18.143], [3.348, 8.138, 19.09], [5.176, 6.643, 19.62], [7.207, 9.94, 13.974], [8.918, 9.715, 16.128], [10.392, 3.841, 22.902], [8.739, 9.108, 19.316], [8.64, 2.548, 23.273], [8.517, 6.596, 19.724], [1.641, 1.178, 21.796], [3.199, 10.106, 18.082], [5.141, 7.8, 23.281], [3.392, 3.84, 22.899], [0.026, 0.853, 14.548], [5.143, 1.177, 21.796], [6.876, 9.438, 17.751], [0.269, 4.38, 18.325], [5.318, 4.05, 19.252], [3.39, 2.589, 21.312], [8.594, 0.119, 17.902], [5.174, 1.537, 19.708], [1.645, 4.988, 23.333], [3.391, 0.062, 21.51], [8.641, 6.433, 21.813], [1.641, 2.547, 23.266], [2.61, 5.934, 15.35], [1.505, 5.843, 17.431], [8.642, 10.244, 23.33], [10.392, 5.317, 21.52], [6.871, 8.019, 19.241], [10.39, 9.097, 22.908], [0.478, 9.874, 15.723], [1.622, 1.578, 19.485], [5.142, 2.546, 23.268], [10.384, 2.593, 21.315], [8.716, 5.479, 18.122], [5.142, 4.987, 23.331], [0.095, 8.181, 19.218], [10.382, 7.844, 21.327], [8.639, 7.801, 23.288], [10.128, 6.871, 17.696], [6.89, 2.591, 21.313], [4.099, 2.021, 17.526], [8.641, 1.181, 21.798], [6.919, 2.788, 19.15], [5.144, 6.429, 21.809], [6.893, 3.84, 22.901], [4.933, 10.135, 16.081], [2.0, 7.816, 17.442], [9.632, 1.925, 17.521], [5.614, 9.652, 12.848], [3.392, 9.096, 22.905], [6.894, 5.316, 21.518], [1.643, 10.243, 23.327], [10.185, 2.74, 19.235], [5.14, 10.243, 23.328], [1.639, 7.801, 23.28], [8.643, 4.989, 23.334], [5.239, 5.575, 17.762], [3.636, 3.006, 19.165], [6.892, 9.095, 22.907], [0.343, 5.016, 15.867], [1.642, 6.43, 21.81], [6.892, 0.063, 21.513], [3.389, 7.841, 21.324], [4.473, 7.373, 17.294], [1.656, 6.718, 19.642], [6.891, 8.661, 15.665], [2.541, 3.208, 15.324], [7.059, 4.205, 17.341], [0.604, 6.236, 14.228], [6.592, 3.304, 15.404], [8.405, 2.552, 15.036], [5.158, 2.08, 14.862], [9.257, 5.717, 13.878], [2.425, 10.159, 15.271], [0.24, 9.952, 17.908], [1.671, 9.443, 19.693], [5.224, 0.156, 18.047], [7.096, 6.737, 17.568], [8.608, 1.08, 13.432], [3.66, 4.489, 13.344], [3.482, 1.3, 15.72], [1.571, 1.212, 16.976], [0.769, 8.115, 14.775], [3.474, 8.256, 15.352], [5.382, 8.128, 14.221], [0.154, 2.734, 15.767]]}, "notes_on_the_results": {"known_limit": "Where our DFT code holds a lanthanide's 4f shell in the core, it uses pslibrary's PAW files with an added f projector. That projector was set by agreement with VASP, so a repeat in VASP isn't wholly independent. "}, "run_times": ["melt and quench of 2 cells with the learned potential PET-MAD, 64 runs (166 atoms): 2,493 to 5,575 s each on 4 vCPUs (AMD EPYC, Intel Xeon).", "r²SCAN relaxation in our DFT code, 127 runs (166 atoms): 112 to 939 s each on 16 vCPUs (AMD EPYC, Intel Xeon).", "HSE06 single point in our DFT code, 4 runs (166 atoms): 434 to 899 s each on 16 vCPUs (AMD EPYC, Intel Xeon)."]}